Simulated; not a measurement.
{"formula": "C11H9BrN2O2", "space_group": "P-1", "property": "refractive index and optical absorption", "method": {"name": "r²SCAN+rVV10 by independent particles, moved to HSE06's gap, without excitons, local fields, phonons or spin–orbit coupling", "program": "dft", "known_error": "In our tests on three crystals of molecules or rare-gas atoms the refractive index was 6 to 9% too high, partly because their relaxed cells are denser than the measured ones."}, "notes": ["Local fields, which are strong in a molecule or a molecular ion, would lower the index most along its bonds, and can halve the birefringence, though they hardly changed a carbonate's.", "The onsets rest on HSE06's gap, which is too narrow in such crystals, and leave out excitons, which lower a real edge and so take back much of that error, or reverse it. In our two tests, that gap lay 0.3 and 0.4 eV above the measured edge of absorption.", "Coordinates of k are in the reciprocal axes of the conventional cell.", "The remaining notes are on the crystal's structure and ground state.", "In a crystal of molecules, the gap in r²SCAN+rVV10 was typically 35 to 45% narrower than by G₀W₀ in our tests."], "structure": {"cell": {"a": 4.871, "b": 9.219, "c": 11.614, "alpha": 79.02, "beta": 84.77, "gamma": 86.33}, "sites": [["C", "2i", 0.0055, 0.1888, 0.0976], ["C", "2i", 0.0394, 0.4441, 0.6882], ["C", "2i", 0.0358, 0.3346, 0.8954], ["C", "2i", 0.0538, 0.9692, 0.7059], ["C", "2i", 0.0644, 0.6557, 0.2151], ["C", "2i", 0.1366, 0.9286, 0.8197], ["C", "2i", 0.1876, 0.0821, 0.6139], ["C", "2i", 0.245, 0.5348, 0.7026], ["C", "2i", 0.241, 0.4286, 0.9079], ["C", "2i", 0.3455, 0.5283, 0.8113], ["C", "2i", 0.3458, 0.0066, 0.8523], ["H", "2i", 0.0413, 0.5497, 0.3965], ["H", "2i", 0.0322, 0.1628, 0.575], ["H", "2i", 0.3439, 0.138, 0.6477], ["H", "2i", 0.2337, 0.8278, 0.0345], ["H", "2i", 0.2146, 0.1702, 0.2541], ["H", "2i", 0.226, 0.7268, 0.225], ["H", "2i", 0.3196, 0.4235, 0.9924], ["H", "2i", 0.2807, 0.0279, 0.5429], ["H", "2i", 0.5061, 0.5995, 0.8216], ["O", "2i", 0.1508, 0.0935, 0.327], ["O", "2i", 0.1999, 0.2486, 0.1313], ["N", "2i", 0.0791, 0.7711, 0.0121], ["N", "2i", 0.4855, 0.9259, 0.121], ["Br", "2i", 0.3977, 0.671, 0.5716]], "relaxed_in": "r²SCAN+rVV10", "starting_structure": "a measured one from the Crystallography Open Database"}, "values": {"refractive_index_at_long_wavelengths": 1.85, "electronic_permittivity": 3.41, "refractive_index_at_589_nm": 1.92, "refractive_index_at_589_nm_by_polarisation": {"at 45° from b": 1.53, "at 38° from a": 2.0, "at 32° from c": 2.17}, "birefringence_at_long_wavelengths": 0.535, "birefringence_at_589_nm": 0.64, "abbe_number": 16, "onset_of_direct_absorption_at_1_per_μm_eV": 3.93, "onset_above_band_gap_eV": 0.04, "onset_of_direct_absorption_at_10_per_μm_eV": 3.96, "direct_absorption_at_589_nm_per_μm": 0, "efficiency_of_an_ideal_solar_cell_0.5_μm_thick_by_direct_absorption_percent": 0.1}, "ground_state": {"method": "r²SCAN+rVV10", "program": "dft", "energy_above_hull_meV_per_atom": 278, "magnetic_order": "none"}, "notes_on_the_results": {"notes": ["Every transition is moved up by 0.76 eV, which makes the least direct gap 3.93 eV, as in HSE06. The band gap in HSE06 is 3.89 eV, and without phonons nothing is absorbed between the two.", "The transition across r²SCAN+rVV10's least direct gap, at the zone-boundary point k = (0.5, 0.5, 0), is allowed: its Kane energy 2|p|²/m is 1.84 eV, as a mean over polarisations. That is summed over the 2 transitions within about 0.03 eV of the lowest.", "Some polarisation reaches 1 per μm at 3.93 eV, and at 4.04 eV all of them do, a spread of 0.12 eV. The first polarisation lies at 24° from c and the last at 43° from a, 90° apart.", "Up to 11 eV, the mean ε₂, smoothed by 0.1 eV, has 5 peaks, of which the lowest in energy and the most prominent are 6.6 at 4.1 eV, 3.7 at 5.1 eV, 2.8 at 5.9 eV and 3.0 at 9.0 eV.", "The remaining notes are on the crystal's structure and ground state.", "Its volume ends 6% smaller than in the measured structure from which it began. The calculation leaves out thermal and zero-point expansion."]}, "run_times": {"this_property": ["HSE06 single point with band energies (50 atoms, 12 k-points, bands at 6 k-points): 41 s on 16 vCPUs (Intel Xeon).", "r²SCAN+rVV10 single point with independent-particle optics (50 atoms, 36 k-points, 18-point k-mesh for the optics, 205 bands, k·p interpolation between the k-points): 57 s on 16 vCPUs (Intel Xeon).", "r²SCAN+rVV10 single point with independent-particle optics (50 atoms, 36 k-points, 1 k-point for the optics, 71 empty bands): 24 s on 16 vCPUs (Intel Xeon).", "Together these used 33 vCPU-minutes."]}}